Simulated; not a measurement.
{"formula": "Y5Sc", "space_group": "Amm2", "property": "magnetic moments under pressure", "method": {"name": "r²SCAN, from cells of slightly less and more volume with the shape and atoms relaxed, at 0 K", "program": "dft", "known_error": "In our tests of r²SCAN on three strongly magnetic metals, the net moment's fall with pressure was within 12% of the measured one in two of them, but three times too small in YFe₂, and in 29 crystals whose d ln m/d ln V was 1 or more, another meta-GGA found no magnetic order in half, and typically differed by a factor of two in the rest."}, "notes": ["The remaining notes are on the crystal's structure and ground state.", "r²SCAN can give a metal moments that are too large, or that the real one lacks, and can choose the wrong order."], "structure": {"cell": {"a": 5.785, "b": 3.592, "c": 18.611}, "sites": [["Y", "2a", 0, 0, 0], ["Y", "2a", 0, 0, 0.3304], ["Y", "2a", 0, 0, 0.6624], ["Y", "2b", 0.5, 0, 0.2163], ["Y", "2b", 0.5, 0, 0.8889], ["Sc", "2b", 0.5, 0, 0.5533]], "relaxed_in": "r²SCAN", "starting_structure": "a calculated one from the Alexandria database"}, "values": {"log_moment_slope_with_log_volume": 0.36, "hydrostatic_bulk_modulus_GPa": 42.4}, "ground_state": {"method": "r²SCAN", "program": "dft", "energy_above_hull_meV_per_atom": 25, "magnetic_order": "ferromagnetic"}, "notes_on_the_results": {"notes": ["With 2% less and more volume (steps of 0.02 in ln V), and the shape and atoms relaxed, in the same magnetic order, the pressure changes by +0.87 and −0.83 GPa, which is a bulk modulus of 42.4 GPa. Each 1% of volume changes a by 0.38%, b by 0.31% and c by 0.30%.", "The integral of the spin density's size, which is 0.70 μB per atom, changes by −0.78% when squeezed and by +0.66% when stretched, so d ln m/d ln V is 0.36. The net moment changes by −0.029 and +0.024 μB per formula unit."]}, "run_times": {"this_property": ["r²SCAN relaxation in a fixed cell, 8 runs (6 atoms, 450 k-points, spin-polarised): from 22 s (1 step) to 94 s (3 steps) on 16 vCPUs, summing to 6.6 min."]}}